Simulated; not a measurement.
{"material": "amorphous SiO₂/largely crystalline HfO₂ with an oxide layer of 75% Pa and 25% In", "family": "dipole layers between amorphous silica and largely crystalline hafnia", "design": {"dopant": "In", "codopant": "Pa", "share": 75}, "added_cations_1e14_per_cm2": {"In": 1.81, "Pa": 5.44}, "method": "Learned potentials made this structure. NEP89 quenched the two films, and PET-MAD relaxed them, and then, with every mass set to 25 u, melted the middle of the stack at 5000 K, held it at 3200 K for 4.5 ps, cooled it to 1400 K in 9 ps and then to 100 K, and relaxed it. r²SCAN at 500 eV (PAW, Γ point, dipole correction) then relaxed it for up to 12 steps, towards 0.12 eV/Å. Atoms tagged 0 stayed where the potentials put them, and those tagged 2 moved as one body. The undoped stacks' and crystalline oxides' values were calculated beforehand in the DFT code, with the same PAW files. A threshold shift is the vacuum step of a blank, which is the same stack with a layer of HfO₂, less this stack's.", "check_against_measurements": "This method missed its check: for six elements, differences between mean shifts were 0.32 V off, where 0.25 was allowed and predicting no change gives 0.44. That supports a large change's direction, and not its size. The other quantities are unchecked. No measured shift was compared for In. No measured shift was compared for Pa.", "limits": "There is no silicon channel, gate metal or fixed charge, and the layer was put at the interface by hand. The potentials have no explicit long-range electrostatics. PET-MAD's energies favour large dipoles more than r²SCAN's do, so it probably exaggerates differences between layers. The slab's free faces can set its gap. The melt's height is fixed by an assumed volume for each oxide, which the added thickness mostly repeats.", "note": "This is one small glass. Its step scatters from glass to glass by 0.6 to 1.2 V, depending on the layer, so only the mean of many is a prediction. A state's shares are as the DFT code divides it among the atoms, and another division would give other shares.", "zero_of_the_shifts": "The blank only adds HfO₂ to HfO₂, which should shift nothing, yet its vacuum step lies 0.26 ± 0.05 V from that of the stack with no layer, for an unknown cause. So the zero of these shifts is unsure by about that much, and those from the blank were mostly more negative than the measured ones. This layer's mean shift is negative from the blank and positive from the stack with no layer, so the calculation doesn't show which way it moves a threshold.", "threshold_shift_of_all_cells_V": {"mean": -0.176, "standard_error": 0.06, "cells": 127, "mean_from_the_stack_with_no_layer": 0.085}, "r2SCAN": {"vacuum_step_hafnia_less_silica_eV": -0.716, "slab_gap_eV": 2.644, "highest_filled_state_shares": {"Si": 0.0, "O": 0.93, "Hf": 0.03, "In": 0.0, "Pa": 0.03}, "lowest_empty_state_shares": {"Si": 0.01, "O": 0.11, "Hf": 0.0, "In": 0.0, "Pa": 0.88}, "threshold_shift_V": -0.81, "largest_force_left_eV_per_angstrom": 0.217, "dopants": {"In": {"effective_coordination_number": 4.56, "oxygen_bond_angstrom": 2.144, "share_of_its_oxygens_on_Si": 0.4, "share_of_its_oxygens_on_Hf": 0.7}, "Pa": {"effective_coordination_number": 5.01, "oxygen_bond_angstrom": 2.165, "share_of_its_oxygens_on_Si": 0.29, "share_of_its_oxygens_on_Hf": 0.71}}, "Si_O_Si_bridges": 39, "oxygens_on_one_Si": 18, "O_O_bonds": 0}, "structure_from_the_learned_potentials": {"cell_angstrom": [10.5, 10.5, 30.0], "elements": "Si Si O O Si O Si O Si Si O O O O O O Si O O Si O O Si O O O O O Si O O O O Si O O Si Si O O Si O Si Si O O Si Si O O O O O O Si O O O O O O O Si O O Si O Si Si O O Si O O O Hf Hf O Hf Hf O Hf Hf O O O O O O Hf O O O O O O O O O Hf Hf O O O Hf Hf O O O Hf O O O O Hf O Hf O O Hf Hf O Hf Hf Hf Hf O O O O O Hf O Hf O O O O O Hf O O O Hf In O O Pa Pa O O O In O Pa O Pa O O O Pa O O O O O O Pa O O", "tags": "10101111000111100010000110110000000110011110001110101001110001100001000111221222111212212211122122212112111212222121112212112121112222112121112211111111111111111111111111", "positions_angstrom": [[0.251, 4.758, 16.818], [3.743, 7.962, 6.333], [1.573, 7.977, 14.767], [6.683, 7.696, 8.228], [2.357, 7.457, 13.41], [1.305, 7.834, 9.652], [6.717, 7.423, 12.118], [2.702, 5.606, 9.372], [7.82, 4.75, 7.386], [2.595, 2.684, 7.662], [5.491, 1.182, 6.499], [4.135, 0.116, 13.142], [2.348, 2.988, 11.583], [1.52, 5.026, 15.796], [5.147, 9.788, 10.827], [7.615, 5.301, 8.904], [2.109, 6.927, 8.642], [10.08, 1.79, 8.499], [6.3, 6.933, 10.603], [6.416, 6.373, 9.112], [4.412, 10.348, 8.461], [3.906, 3.559, 7.981], [4.159, 0.345, 6.925], [7.447, 10.204, 14.55], [7.811, 8.618, 12.302], [9.396, 4.462, 7.222], [0.522, 1.16, 11.026], [4.286, 1.627, 10.588], [6.806, 7.455, 6.616], [1.114, 6.364, 7.51], [6.284, 1.548, 8.996], [2.072, 2.208, 9.098], [2.573, 7.153, 5.481], [4.028, 4.717, 9.102], [5.128, 5.672, 8.449], [0.293, 3.786, 10.208], [10.17, 7.922, 9.728], [6.64, 1.864, 7.43], [7.368, 5.939, 6.36], [0.723, 4.813, 18.391], [6.76, 0.184, 15.962], [9.753, 1.084, 15.297], [9.78, 0.125, 11.309], [9.496, 8.738, 6.688], [3.752, 9.564, 6.033], [1.523, 3.654, 6.989], [4.428, 9.306, 12.271], [1.281, 2.488, 10.456], [4.468, 4.205, 10.558], [0.493, 5.216, 5.293], [5.684, 3.819, 19.082], [6.892, 3.44, 7.153], [10.028, 3.329, 16.5], [9.544, 8.254, 8.249], [1.056, 6.641, 5.918], [9.593, 6.58, 10.389], [8.427, 0.784, 10.688], [10.014, 9.216, 10.647], [3.296, 7.754, 7.897], [2.926, 1.389, 6.772], [8.011, 1.134, 7.033], [9.525, 10.457, 12.906], [3.975, 2.936, 11.462], [10.473, 7.84, 5.736], [5.292, 7.533, 6.0], [9.605, 1.288, 7.005], [10.063, 10.273, 6.623], [5.09, 0.532, 9.766], [0.107, 3.94, 6.285], [7.954, 8.522, 6.146], [10.096, 2.412, 5.896], [8.472, 9.376, 13.602], [8.74, 6.137, 19.866], [4.708, 3.039, 12.883], [1.939, 4.062, 22.89], [8.658, 0.561, 24.272], [9.815, 0.603, 20.476], [4.657, 7.566, 22.697], [3.412, 0.563, 24.282], [6.072, 2.312, 23.171], [0.763, 7.797, 18.942], [6.474, 4.224, 13.07], [4.417, 4.018, 20.602], [9.909, 4.065, 22.686], [3.426, 5.005, 17.837], [9.908, 0.564, 22.69], [4.708, 2.316, 24.648], [10.448, 10.103, 17.545], [4.657, 0.566, 22.694], [0.825, 5.813, 23.172], [8.514, 2.206, 20.943], [8.237, 0.685, 18.945], [0.619, 2.288, 21.147], [9.906, 7.564, 22.687], [1.938, 7.565, 22.892], [0.536, 9.494, 21.074], [9.956, 2.315, 24.646], [7.516, 9.314, 24.696], [7.515, 5.809, 24.701], [10.448, 6.753, 14.693], [6.072, 9.313, 23.174], [5.512, 4.956, 14.694], [8.633, 9.114, 20.181], [2.265, 2.313, 24.707], [4.841, 7.495, 20.624], [9.486, 1.295, 17.299], [3.266, 2.406, 20.364], [2.266, 9.314, 24.706], [10.396, 1.989, 18.945], [3.41, 7.563, 24.284], [7.187, 0.563, 22.88], [4.658, 4.07, 22.696], [1.937, 0.563, 22.893], [3.363, 8.78, 20.329], [0.825, 2.312, 23.175], [5.781, 2.429, 21.16], [1.774, 9.356, 17.406], [5.238, 0.573, 15.651], [9.957, 9.309, 24.646], [8.661, 7.559, 24.273], [2.115, 6.294, 18.87], [7.514, 2.31, 24.695], [6.933, 9.471, 19.11], [10.02, 7.659, 20.481], [0.824, 9.312, 23.175], [6.976, 5.541, 18.994], [7.188, 4.063, 22.881], [4.209, 3.134, 15.925], [5.883, 9.252, 21.02], [10.001, 4.966, 13.739], [7.184, 7.561, 22.888], [3.41, 4.063, 24.283], [9.956, 5.81, 24.643], [8.66, 4.06, 24.271], [8.212, 3.775, 18.931], [5.417, 8.125, 12.797], [4.707, 5.814, 24.658], [6.142, 7.508, 19.034], [2.264, 5.814, 24.703], [6.957, 2.222, 19.591], [2.785, 7.506, 17.396], [3.443, 5.899, 20.344], [4.709, 9.315, 24.652], [6.07, 5.81, 23.179], [6.407, 3.498, 16.116], [1.073, 6.698, 12.733], [0.639, 5.795, 20.954], [3.756, 5.428, 15.896], [9.964, 2.754, 14.212], [7.202, 6.04, 12.776], [3.415, 6.359, 13.98], [5.932, 5.681, 20.989], [10.468, 5.276, 11.696], [6.577, 5.286, 17.102], [9.968, 3.895, 20.269], [7.056, 3.494, 11.153], [3.702, 0.363, 20.389], [2.581, 0.107, 18.701], [2.989, 8.494, 12.327], [9.188, 8.199, 14.424], [8.608, 2.772, 10.126], [9.827, 6.034, 16.453], [5.627, 0.6, 19.178], [1.58, 2.312, 14.214], [9.401, 3.016, 12.108], [2.43, 0.034, 15.937], [6.996, 9.57, 17.104], [3.465, 1.399, 14.783], [7.636, 3.248, 14.326], [7.392, 1.625, 16.623]]}, "structure_after_r2SCAN": {"cell_angstrom": [10.5, 10.5, 30.0], "elements": "Si Si O O Si O Si O Si Si O O O O O O Si O O Si O O Si O O O O O Si O O O O Si O O Si Si O O Si O Si Si O O Si Si O O O O O O Si O O O O O O O Si O O Si O Si Si O O Si O O O Hf Hf O Hf Hf O Hf Hf O O O O O O Hf O O O O O O O O O Hf Hf O O O Hf Hf O O O Hf O O O O Hf O Hf O O Hf Hf O Hf Hf Hf Hf O O O O O Hf O Hf O O O O O Hf O O O Hf In O O Pa Pa O O O In O Pa O Pa O O O Pa O O O O O O Pa O O", "tags": "10101111000111100010000110110000000110011110001110101001110001100001000111221222111212212211122122212112111212222121112212112121112222112121112211111111111111111111111111", "positions_angstrom": [[0.849, 4.593, 16.691], [3.743, 7.962, 6.333], [1.872, 8.02, 14.957], [6.683, 7.696, 8.228], [2.704, 7.569, 13.562], [1.343, 7.848, 9.666], [6.975, 7.325, 12.081], [2.699, 5.604, 9.376], [7.82, 4.75, 7.386], [2.595, 2.684, 7.662], [5.491, 1.182, 6.499], [4.738, 0.15, 13.165], [2.507, 3.05, 11.586], [2.043, 5.101, 15.699], [5.317, 9.766, 10.778], [7.615, 5.301, 8.904], [2.109, 6.927, 8.642], [10.08, 1.79, 8.499], [6.387, 6.899, 10.612], [6.416, 6.373, 9.112], [4.412, 10.348, 8.461], [3.906, 3.559, 7.981], [4.159, 0.345, 6.925], [7.797, 10.114, 14.462], [8.103, 8.498, 12.244], [9.396, 4.462, 7.222], [0.462, 1.469, 11.189], [4.311, 1.588, 10.598], [6.806, 7.455, 6.616], [1.114, 6.364, 7.51], [6.284, 1.548, 8.996], [2.072, 2.208, 9.098], [2.573, 7.153, 5.481], [4.028, 4.717, 9.102], [5.128, 5.672, 8.449], [0.391, 3.927, 10.305], [10.223, 8.058, 9.71], [6.64, 1.864, 7.43], [7.368, 5.939, 6.36], [1.38, 4.564, 18.238], [7.217, 0.078, 15.927], [10.097, 1.0, 15.061], [9.857, 0.234, 11.288], [9.496, 8.738, 6.688], [3.752, 9.564, 6.033], [1.523, 3.654, 6.989], [4.775, 9.314, 12.292], [1.389, 2.638, 10.484], [4.521, 4.219, 10.532], [0.493, 5.216, 5.293], [6.396, 3.459, 18.648], [6.892, 3.44, 7.153], [10.696, 3.148, 16.278], [9.544, 8.254, 8.249], [1.056, 6.641, 5.918], [9.638, 6.796, 10.512], [8.466, 0.944, 10.864], [10.176, 9.514, 10.357], [3.296, 7.754, 7.897], [2.926, 1.389, 6.772], [8.011, 1.134, 7.033], [9.832, 10.289, 12.832], [4.148, 2.94, 11.459], [10.473, 7.84, 5.736], [5.292, 7.533, 6.0], [9.605, 1.288, 7.005], [10.063, 10.273, 6.623], [5.138, 0.521, 9.751], [0.107, 3.94, 6.285], [7.954, 8.522, 6.146], [10.096, 2.412, 5.896], [8.791, 9.22, 13.548], [9.496, 5.842, 19.638], [4.988, 2.976, 12.823], [2.726, 3.786, 22.571], [9.446, 0.285, 23.953], [10.611, 0.326, 20.205], [5.444, 7.291, 22.378], [4.199, 0.287, 23.962], [6.86, 2.037, 22.852], [1.417, 7.526, 18.556], [6.979, 4.042, 12.966], [5.177, 3.675, 20.252], [10.697, 3.789, 22.367], [4.015, 4.756, 17.747], [10.696, 0.288, 22.371], [5.495, 2.041, 24.329], [11.106, 9.892, 17.217], [5.445, 0.291, 22.375], [1.613, 5.537, 22.853], [9.288, 1.982, 20.61], [9.007, 0.364, 18.719], [1.378, 1.995, 20.832], [10.694, 7.288, 22.368], [2.725, 7.289, 22.573], [1.354, 9.233, 20.737], [10.743, 2.04, 24.327], [8.303, 9.038, 24.377], [8.302, 5.533, 24.382], [10.822, 6.648, 14.785], [6.86, 9.037, 22.855], [5.922, 4.833, 14.481], [9.38, 8.85, 20.002], [3.052, 2.038, 24.388], [5.6, 7.161, 20.332], [10.125, 1.079, 17.071], [4.064, 2.029, 20.063], [3.054, 9.038, 24.387], [11.111, 1.779, 18.651], [4.198, 7.288, 23.964], [7.975, 0.287, 22.561], [5.445, 3.795, 22.377], [2.725, 0.288, 22.574], [4.089, 8.334, 19.899], [1.612, 2.037, 22.856], [6.615, 2.25, 20.835], [2.368, 9.006, 17.016], [5.733, 0.624, 15.694], [10.744, 9.034, 24.327], [9.449, 7.284, 23.954], [2.837, 6.044, 18.778], [8.302, 2.035, 24.376], [7.669, 9.19, 18.924], [10.75, 7.379, 20.18], [1.611, 9.037, 22.856], [7.72, 5.273, 18.708], [7.975, 3.787, 22.562], [4.682, 3.072, 15.803], [6.557, 8.962, 20.726], [10.451, 4.914, 13.719], [7.972, 7.285, 22.569], [4.198, 3.787, 23.964], [10.744, 5.535, 24.324], [9.448, 3.785, 23.952], [8.935, 3.534, 18.6], [5.721, 8.09, 12.777], [5.495, 5.538, 24.339], [6.971, 7.244, 18.801], [3.052, 5.538, 24.384], [7.699, 1.929, 19.233], [3.568, 7.216, 17.169], [4.221, 5.568, 20.196], [5.497, 9.04, 24.333], [6.858, 5.535, 22.86], [6.829, 3.298, 16.123], [1.452, 6.756, 12.874], [1.47, 5.62, 20.634], [4.414, 5.46, 15.857], [10.391, 2.662, 14.047], [7.544, 5.93, 12.653], [3.859, 6.597, 14.124], [6.728, 5.328, 20.601], [10.648, 5.516, 11.721], [6.927, 5.224, 16.889], [10.676, 3.604, 19.99], [6.956, 3.465, 10.926], [4.389, -0.023, 20.045], [3.301, -0.276, 18.365], [3.266, 8.666, 12.497], [9.513, 8.04, 14.375], [8.662, 2.892, 10.134], [10.227, 5.766, 16.474], [6.344, 0.31, 18.99], [1.925, 2.242, 14.131], [9.09, 3.454, 12.099], [3.035, -0.143, 15.672], [7.51, 9.36, 16.931], [3.952, 1.4, 14.72], [8.056, 3.096, 14.4], [7.925, 1.456, 16.686]]}, "run_times": ["melt and quench of 2 cells with the learned potential PET-MAD, 64 runs (170 atoms): 4,447 to 6,312 s each on 4 vCPUs (AMD EPYC).", "r²SCAN relaxation, 128 runs (170 atoms): 335 to 3,341 s each on 16 vCPUs (AMD EPYC, Intel Xeon).", "HSE06 single point, 4 runs (170 atoms): 583 to 734 s each on 16 vCPUs (AMD EPYC)."]}